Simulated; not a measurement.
{"formula": "KUH2Br8", "space_group": "P-1", "property": "magnetic ground state among collinear orders", "method": {"name": "r²SCAN+rVV10", "program": "dft", "known_error": "On compounds of Ce, Yb and the actinides in our tests, it told rightly whether a magnet has a net moment or is an antiferromagnet in 29 of 41, and gave moments to 30 of 43 that have no magnetic order. Its competing phases and elements may have used any of our builds. Put on one zero, their energies agreed within 0.13 meV per atom in nine of ten, but about one magnetic run in fifty ended in another state."}, "notes": ["The moments are spins alone, and a site's is that within a sphere whose radius is about 0.4 of its atom's shortest bond.", "A label such as Br1 counts that element's sites, in the structure's order.", "The values with spin–orbit coupling rest on a further run, with no atom moved and the spins started along c. All the others leave it out. A small change in an actinide's spin doesn't show that the coupling matters little.", "A partly filled 5f shell has several states in r²SCAN, and a calculation can end in one that is up to 0.1 eV per atom above the lowest, with another gap and another ranking of the magnetic orders.", "The moments on uranium are the spins alone, without the orbital moment, which opposes the spin and is usually as large or larger. The real moments on uranium, and their order, may be quite different, or they may vanish.", "r²SCAN puts the filled 5f levels of uranium too high and the empty ones too low, so the real gap may be much wider than r²SCAN's, as it was by 1.5 to 2 eV in our tests of three dioxides.", "With spin–orbit coupling a gap in r²SCAN+rVV10 is usually too narrow, so it needn't be nearer the real one than the gap without."], "caution": "Some of these results are doubtful; see the notes after them.", "structure": {"cell": {"a": 6.703, "b": 7.063, "c": 9.163, "alpha": 113.27, "beta": 93.62, "gamma": 103.69}, "sites": [["K", "1a", 0, 0, 0], ["U", "1b", 0, 0, 0.5], ["H", "2i", 0.4594, 0.5383, 0.8026], ["Br", "2i", 0.0617, 0.7192, 0.2176], ["Br", "2i", 0.1395, 0.7872, 0.6515], ["Br", "2i", 0.3891, 0.2538, 0.5491], ["Br", "2i", 0.5065, 0.7328, 0.951]], "relaxed_in": "r²SCAN+rVV10", "starting_structure": "a calculated one from the Alexandria database"}, "values": {"magnetic_order": "antiferromagnetic", "kind_of_order_is_decided_in_this_method": true, "net_moment_μB_per_formula_unit": 0.0, "site_moments_μB": {"U": [1.2, -1.2], "Br1": [0.04, -0.04], "Br2": [0.04, -0.04], "Br3": [0.04, -0.04]}, "with_spin_orbit": {"sizes_of_spin_moments_μB": {"U": 1.1}}, "without_it_on_the_same_k_points": {"sizes_of_spin_moments_μB": {"U": 1.2}}, "list_of_orders": [{"order": "the ground state's order (spins opposed in all of the U–U pairs at 6.70 Å, none at 7.06 Å and all at 9.10 Å)", "energy_meV_per_magnetic_atom": -0.6}, {"order": "spins opposed in none of the U–U pairs at 6.70 Å, all at 7.06 Å and all at 9.10 Å", "energy_meV_per_magnetic_atom": -0.5}, {"order": "spins opposed in all of the U–U pairs at 6.70 Å, all at 7.06 Å and all at 9.10 Å", "energy_meV_per_magnetic_atom": -0.5}, {"order": "spins opposed in none of the U–U pairs at 6.70 Å, none at 7.06 Å and all at 9.10 Å", "energy_meV_per_magnetic_atom": -0.4}, {"order": "parallel spins", "energy_meV_per_magnetic_atom": 0}]}, "ground_state": {"method": "r²SCAN+rVV10", "program": "dft", "energy_above_hull_meV_per_atom": 3}, "notes_on_the_results": {"notes": ["By their coarse meshes of k-points, the list's energies can be several meV off.", "The lowest orders that were compared lie within 1 meV per magnetic atom of each other, so in this method the crystal would order only below about 10 K, if at all, unless other pairs of spins couple more strongly.", "Spins are opposed in all of the U–U pairs at 6.70 Å and in none at 7.06 Å. The spins form alternating (1 0 −1) layers, 5.6 Å apart. With its spins parallel, the net moment is 1.00 μB per formula unit, which counts the spin outside the spheres too.", "This is the lowest state found from 13 collinear starts. The list's distances and energies, per U, are from rougher runs with fewer k-points, on the structure relaxed from parallel spins. With the full k-points, and relaxed only where that promised a gain, this state lies 0.6 meV per U below parallel spins. Relaxing this order promised next to no gain, so its structure is the one to which the parallel start relaxed. The list leaves out further states, from −0.2 up."]}}